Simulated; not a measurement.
{"formula": "Ru2HfSi", "space_group": "Fm-3m", "property": "spin–orbit splittings at the band edges", "method": {"name": "r²SCAN with spin–orbit coupling", "program": "dft", "known_error": "In our tests on 11 semiconductors with no atom heavier than tellurium, r²SCAN's split-off energies were typically 5% under the measured ones (in Carrier and Wei, arXiv:cond-mat/0403409), while its gaps are usually too narrow, and its spin splittings have had only one test against measurement (Sakano et al., arXiv:1205.3005)."}, "notes": ["The bands, and so the gap, were made self-consistent with spin–orbit coupling, with no atom moved.", "The crystal has an inversion, which with time reversal keeps every level twofold, so no band's spins are split.", "The remaining notes are on the crystal's structure and ground state.", "In an intermetallic compound, boride, carbide or silicide of a transition metal, the gap in r²SCAN can be too wide as well as too narrow."], "structure": {"cell": {"a": 6.146}, "sites": [["Ru", "8c", 0.25, 0.25, 0.25], ["Hf", "4a", 0, 0, 0], ["Si", "4b", 0.5, 0.5, 0.5]], "relaxed_in": "r²SCAN", "starting_structure": "a calculated one from the Open Quantum Materials Database"}, "values": {"r²SCAN_gap_without_the_coupling_eV": 0.33, "r²SCAN_gap_with_the_coupling_eV": 0.29, "valence_top_at": "Γ", "conduction_bottom_at": "X", "valence_split_off_energy_eV": 0.11, "valence_spin_splitting_meV": 0, "valence_spin_splitting_coefficient_α_eV_Å": 0, "conduction_spin_splitting_meV": 0, "conduction_spin_splitting_coefficient_α_eV_Å": 0}, "ground_state": {"method": "r²SCAN", "program": "dft", "energy_above_hull_meV_per_atom": 0, "magnetic_order": "none"}, "notes_on_the_results": {"notes": ["Without the coupling, the valence edge at Γ is a threefold level. With it, the edge there is fourfold, counting spins, and a twofold level lies 107 meV lower, which is the split-off energy.", "Without the coupling, the conduction edge isn't a threefold level that lies clear of the other bands, so it gets no split-off energy."]}, "run_times": {"this_property": ["r²SCAN+SOC single point with band energies (4 atoms, 6×6×6 k-mesh, with a search for the band edges over many further k-points): 6 s on 4 vCPUs (AMD EPYC)."]}}